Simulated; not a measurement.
{"material": "amorphous Si₆₁B₃₉ oxide", "family": "silicate glasses and oxynitrides", "design": {"base": "Si", "second": "B", "second_percent": 39, "third": null, "third_percent": 0, "fourth": null, "fourth_percent": 0, "nitrogen": 0}, "nominal_atomic_percent": {"B": 13.9, "O": 64.35, "Si": 21.75}, "method": "One cell of this glass, which learned potentials quenched from the melt and DFT then relaxed. One cell's values scatter about the glass's. Springs kept the hot anions from pairing. So fast a quench leaves more disorder than a real glass has, and the composition may really crystallise or unmix. VASP then calculated the cells in r²SCAN+rVV10 at one k-point, without spin. A cell counts as relaxed if no force is over 0.15 eV/Å. A learned potential proposes how the ions follow a strain or a field, and directions in which it slides are pinned. That can leave one cell's modulus a fifth too high. The moduli are Voigt's averages, an upper bound. Neighbours are counted within 1.32 times the cation's usual distance to its three nearest anions, and their means are over the cations. The mean bond length averages each kind of bond's median. The formation energy is from the elements' crystals and molecules, whose runs had their own cutoff and k-meshes, with no correction. The electrons' responses are plain r²SCAN's. The spectrum is of independent electrons on a finer mesh, with the empty bands raised by HSE06's shift. Tauc's line is fitted where α is 30,000 to 200,000 per cm, and no gap is given where it ends well below the cells' lowest transitions. The index is at 633 nm, from ε∞ in a finite field, with that spectrum's dispersion.", "check_against_measurements": {"summary": "Against measurements on dense films and bulk glasses of oxides and oxynitrides, this method's mean error, and its root-mean-square error in a change, were: density 1% low and 5% (45 cases); Young's modulus 18% low and 21% (29 cases); index 1% high and 3% (34 cases); dielectric constant κ 3% low and 37% (76 cases); Tauc gap 13% low and 23% (31 cases, and 1 with no value). Over amorphous materials of all sorts, they were 1% high and 2% for 50 bond lengths, and 1% high and 13% for 53 coordination numbers. No formation energy or thermal conductivity was compared.", "properties": {"density": {"bar": "met", "least_change_taken_as_resolved": "12%"}, "Young's modulus": {"bar": "missed, with an error in a change of 21% (23% among films), against a bar of 11% and 64% for predicting no change", "least_change_taken_as_resolved": "26%"}, "refractive index": {"bar": "missed, with an error in a change of 4.1% among films, against a bar of 3.5% and 19% for predicting no change", "least_change_taken_as_resolved": "7%"}, "dielectric constant κ": {"bar": "missed, with an error in a change of 37% (45% among films), against a bar of 15% and 90% for predicting no change", "least_change_taken_as_resolved": "57%"}, "Tauc gap": {"bar": "missed, with an error in a change of 23%, against a bar of 9% and 39% for predicting no change", "least_change_taken_as_resolved": "26%"}, "mean bond length": {"bar": "missed, with an error in a change of 2.7% among films, against a bar of 2% and 22% for predicting no change", "least_change_taken_as_resolved": "4%"}, "mean coordination number": {"bar": "missed, with an error in a change of 13% (15% among films), against a bar of 10% and 69% for predicting no change", "least_change_taken_as_resolved": "17%"}}}, "atoms_in_the_cell": {"B": 14, "O": 65, "Si": 22}, "density_g_per_cm3": 2.009, "youngs_modulus_gpa": 39.271, "mean_coordination": 3.611, "mean_bond_length_angstrom": 1.539, "formation_energy_ev_per_atom": -2.809, "bulk_modulus_gpa": 27.923, "shear_modulus_gpa": 15.515, "failures": [], "structure_from_the_learned_potential": {"cubic_cell_side_angstrom": 11.458, "positions_angstrom": {"B": [[4.352, 11.345, 1.758], [9.891, 10.733, 2.941], [7.67, 8.631, 9.065], [9.353, 6.583, 5.972], [3.054, 8.493, 1.412], [3.902, 1.012, 3.932], [10.789, 8.395, 6.903], [0.631, 5.444, 3.454], [8.013, 2.584, 8.289], [2.986, 7.201, 9.163], [5.811, 5.953, 2.545], [5.543, 6.304, 7.057], [10.224, 6.17, 2.024], [4.282, 2.832, 2.321]], "O": [[3.782, 0.01, 3.0], [9.228, 9.539, 2.939], [9.701, 5.275, 5.806], [10.761, 0.361, 6.508], [6.292, 5.868, 5.989], [3.274, 1.347, 8.742], [6.86, 3.292, 8.135], [5.329, 3.271, 1.534], [3.472, 0.772, 5.21], [11.072, 2.451, 1.505], [10.626, 3.575, 10.654], [6.138, 4.304, 10.543], [2.338, 10.932, 7.39], [1.137, 4.482, 0.74], [8.013, 7.582, 9.922], [6.457, 8.83, 8.496], [8.759, 9.516, 9.073], [10.54, 11.167, 4.039], [4.42, 8.589, 1.52], [7.056, 8.634, 1.708], [4.342, 3.62, 8.851], [10.761, 7.92, 10.278], [0.879, 5.154, 6.491], [9.893, 0.064, 1.836], [0.92, 0.195, 0.934], [5.631, 10.873, 1.632], [0.26, 8.509, 7.897], [10.694, 9.274, 5.882], [3.311, 7.521, 4.58], [2.236, 9.38, 0.788], [10.909, 1.937, 8.571], [11.338, 6.393, 2.797], [10.899, 2.932, 6.131], [8.676, 2.045, 7.205], [8.532, 2.442, 9.551], [1.812, 3.67, 8.403], [2.009, 10.93, 10.088], [5.915, 8.186, 4.767], [8.393, 7.196, 5.226], [4.211, 7.708, 9.493], [3.598, 0.116, 0.637], [6.852, 6.155, 3.385], [2.543, 2.78, 10.739], [4.671, 7.358, 6.863], [0.301, 5.926, 8.891], [4.33, 10.334, 8.973], [9.169, 9.229, 0.316], [1.364, 10.638, 5.101], [6.088, 5.743, 1.228], [9.259, 7.118, 1.871], [5.725, 5.697, 8.26], [10.302, 0.98, 10.934], [3.755, 4.885, 0.203], [2.789, 6.128, 8.304], [1.903, 7.809, 9.745], [10.089, 4.983, 1.349], [10.001, 7.283, 6.948], [2.49, 7.437, 2.041], [1.979, 5.497, 3.589], [11.458, 4.423, 4.103], [2.989, 3.002, 1.892], [5.804, 9.326, 10.906], [4.48, 2.196, 3.526], [4.515, 5.854, 2.997], [3.907, 9.704, 5.746]], "Si": [[2.984, 2.854, 9.177], [11.103, 4.447, 5.675], [10.095, 2.225, 9.932], [2.583, 3.802, 0.534], [4.45, 8.218, 5.488], [2.785, 10.872, 5.838], [0.407, 7.52, 9.188], [11.08, 3.878, 0.718], [5.339, 4.537, 0.464], [6.869, 6.86, 4.832], [5.815, 4.234, 8.948], [10.295, 1.786, 7.081], [9.299, 8.559, 10.329], [2.163, 10.903, 0.243], [5.773, 9.355, 1.053], [3.106, 6.596, 3.277], [11.232, 10.726, 5.418], [5.143, 9.028, 9.455], [1.46, 5.196, 8.009], [8.679, 8.613, 1.735], [10.932, 0.92, 0.966], [2.989, 11.229, 8.829]]}}, "structure_relaxed_by_dft": {"cubic_cell_side_angstrom": 11.435, "positions_angstrom": {"B": [[4.335, 11.338, 1.743], [9.85, 10.723, 2.948], [7.657, 8.612, 9.035], [9.339, 6.57, 5.972], [3.032, 8.478, 1.411], [3.903, 1.036, 3.929], [10.786, 8.368, 6.904], [0.638, 5.424, 3.45], [7.992, 2.571, 8.26], [2.993, 7.165, 9.158], [5.813, 5.95, 2.525], [5.522, 6.293, 7.041], [10.203, 6.166, 2.027], [4.291, 2.854, 2.322]], "O": [[3.776, 0.043, 2.988], [9.189, 9.529, 2.946], [9.689, 5.264, 5.79], [10.761, 0.34, 6.508], [6.277, 5.864, 5.973], [3.257, 1.326, 8.73], [6.838, 3.277, 8.095], [5.337, 3.293, 1.528], [3.469, 0.79, 5.207], [11.051, 2.459, 1.5], [10.624, 3.574, 10.621], [6.142, 4.294, 10.506], [2.324, 10.891, 7.363], [1.138, 4.496, 0.738], [7.992, 7.556, 9.901], [6.445, 8.82, 8.47], [8.762, 9.49, 9.051], [10.515, 11.147, 4.041], [4.396, 8.598, 1.541], [7.024, 8.615, 1.73], [4.329, 3.596, 8.839], [10.738, 7.888, 10.283], [0.875, 5.147, 6.472], [9.846, 0.085, 1.846], [0.897, 0.194, 0.936], [5.619, 10.871, 1.612], [0.274, 8.482, 7.908], [10.713, 9.235, 5.871], [3.301, 7.518, 4.554], [2.215, 9.363, 0.785], [10.893, 1.928, 8.557], [11.314, 6.379, 2.81], [10.88, 2.915, 6.124], [8.661, 2.012, 7.187], [8.513, 2.452, 9.527], [1.8, 3.648, 8.382], [1.973, 10.896, 10.06], [5.906, 8.17, 4.742], [8.379, 7.19, 5.229], [4.219, 7.67, 9.484], [3.572, 0.123, 0.624], [6.854, 6.138, 3.373], [2.528, 2.771, 10.724], [4.653, 7.353, 6.844], [0.301, 5.896, 8.889], [4.302, 10.292, 8.962], [9.126, 9.215, 0.321], [1.377, 10.615, 5.059], [6.08, 5.767, 1.201], [9.236, 7.112, 1.883], [5.699, 5.684, 8.243], [10.262, 0.983, 10.916], [3.757, 4.887, 0.176], [2.787, 6.106, 8.282], [1.912, 7.759, 9.764], [10.07, 4.985, 1.34], [9.982, 7.267, 6.957], [2.482, 7.401, 2.02], [1.988, 5.466, 3.579], [0.004, 4.397, 4.09], [2.997, 3.023, 1.889], [5.795, 9.292, 10.891], [4.487, 2.217, 3.523], [4.517, 5.839, 2.983], [3.917, 9.702, 5.713]], "Si": [[2.969, 2.833, 9.16], [11.083, 4.426, 5.66], [10.072, 2.227, 9.912], [2.582, 3.81, 0.527], [4.442, 8.209, 5.465], [2.787, 10.86, 5.814], [0.414, 7.49, 9.199], [11.061, 3.883, 0.71], [5.345, 4.546, 0.445], [6.864, 6.846, 4.817], [5.8, 4.215, 8.915], [10.279, 1.764, 7.067], [9.276, 8.532, 10.318], [2.136, 10.883, 0.237], [5.754, 9.342, 1.062], [3.105, 6.572, 3.263], [11.225, 10.694, 5.404], [5.136, 8.998, 9.441], [1.457, 5.174, 7.99], [8.645, 8.598, 1.744], [10.89, 0.927, 0.971], [2.962, 11.188, 8.808]]}}, "run_times": ["melt and quench on the learned potential PET-MAD-S 1.6 (with VASP's single points, to correct its pressure), 6 runs (101 atoms): 6,829 to 8,253 s each on 4 vCPUs (AMD EPYC).", "r²SCAN+rVV10 relaxation in VASP, 6 runs (101 atoms): 195 to 372 s each on 16 vCPUs (AMD EPYC, Intel Xeon).", "r²SCAN response to a field in VASP, 4 runs (101 atoms): 624 to 1,955 s each on 16 vCPUs (AMD EPYC, Intel Xeon).", "r²SCAN response to a field in VASP (again, by damped steps, as the Born charges had missed their sum rule), 3 runs (101 atoms): 1,307 to 2,708 s each on 16 vCPUs (AMD EPYC).", "r²SCAN+rVV10 force constants in VASP, 4 runs (101 atoms): 436 to 773 s each on 16 vCPUs (AMD EPYC, Intel Xeon).", "r²SCAN+rVV10 elastic constants in VASP, 6 runs (101 atoms): 691 to 1,193 s each on 16 vCPUs (AMD EPYC).", "HSE06 levels in VASP, 4 runs (101 atoms): 136 to 221 s each on 16 vCPUs (AMD EPYC).", "r²SCAN optical spectrum in VASP, 4 runs (101 atoms): 351 to 750 s each on 16 vCPUs (AMD EPYC, Intel Xeon)."]}